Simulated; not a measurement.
{"material": "amorphous Ge₁₄Te₃₄Se₃₀S₂₂", "nominal_atomic_percent": {"Ge": 14.0, "S": 22.0, "Se": 30.0, "Te": 34.0}, "how_its_cells_were_made": "A learned potential (a NEP) cooled 6 melts of about 100 atoms (starting temperature 1200 K) at 0.7 K/ps, under 0.3 GPa, and another, PET-MAD, annealed them. VASP, in r²SCAN+rVV10 without spin, then relaxed each glass's atoms and volume at 0 K. The melts were cooled under a load, which was chosen to bring six trial glasses near their measured densities. So fast a quench leaves more disorder than a real glass has, and the composition may really crystallise or unmix.", "cell": "Number 2 of 6. One cell's values scatter about the glass's.", "atoms_in_the_cell": {"Ge": 14, "S": 22, "Se": 30, "Te": 34}, "structure": {"method": "A learned potential's quench, last relaxed in r²SCAN+rVV10 by our DFT code.", "cubic_cell_side_angstrom": 14.692, "positions_angstrom": {"Ge": [[10.28, 0.91, 8.6], [4.09, 14.5, 10.52], [1.83, 4.88, 13.88], [5.81, 6.11, 5.82], [13.78, 6.28, 13.51], [6.96, 4.04, 13.71], [9.48, 3.23, 1.03], [3.15, 1.24, 3.29], [6.07, 13.2, 4.02], [3.84, 2.99, 0.03], [13.42, 4.91, 10.24], [11.21, 1.88, 3.61], [7.28, 0.76, 10.0], [11.47, 5.32, 2.88]], "S": [[11.25, 0.27, 5.17], [7.06, 7.19, 4.31], [10.59, 13.78, 9.87], [7.73, 14.58, 12.08], [5.88, 2.25, 14.58], [2.68, 3.11, 12.81], [11.4, 4.36, 0.88], [9.82, 1.24, 1.97], [2.49, 1.65, 1.18], [7.91, 4.25, 2.23], [1.89, 0.11, 10.24], [7.3, 13.96, 8.43], [3.52, 5.13, 0.66], [5.68, 0.45, 5.18], [2.56, 13.9, 6.76], [6.84, 4.44, 6.86], [5.36, 11.4, 5.16], [12.23, 5.83, 11.94], [5.32, 1.76, 3.65], [8.86, 2.31, 9.65], [8.97, 3.02, 13.58], [14.41, 3.15, 11.14]], "Se": [[12.46, 1.8, 8.33], [2.8, 13.57, 3.36], [5.2, 1.87, 10.14], [9.39, 0.37, 6.41], [0.2, 6.54, 9.29], [1.25, 6.74, 12.58], [4.72, 13.2, 2.05], [10.56, 3.93, 4.62], [5.99, 8.92, 11.73], [6.25, 4.9, 11.69], [3.39, 8.71, 0.2], [8.32, 8.6, 12.4], [8.49, 5.74, 7.67], [14.05, 8.73, 6.38], [4.16, 5.26, 4.33], [7.15, 10.78, 6.33], [13.43, 1.72, 2.78], [2.99, 7.29, 3.94], [5.02, 7.82, 7.27], [3.22, 4.37, 8.31], [2.74, 11.19, 8.99], [4.24, 14.09, 12.88], [7.14, 5.7, 0.74], [8.38, 13.06, 3.57], [11.64, 9.37, 12.97], [4.94, 11.9, 12.85], [14.44, 4.46, 0.24], [10.24, 7.35, 2.76], [1.89, 2.6, 4.82], [12.78, 0.0, 12.23]], "Te": [[8.85, 10.62, 4.33], [11.68, 4.22, 8.44], [13.38, 10.33, 4.41], [13.94, 5.91, 3.37], [13.14, 9.45, 10.94], [8.15, 9.57, 0.11], [14.53, 11.79, 11.18], [12.57, 12.93, 2.55], [9.26, 12.03, 14.32], [1.88, 1.09, 8.03], [2.93, 9.32, 10.68], [12.32, 2.47, 12.27], [1.32, 10.02, 3.25], [2.15, 10.38, 5.91], [4.9, 7.2, 13.3], [10.93, 10.86, 1.81], [14.33, 1.49, 5.2], [4.37, 8.96, 2.53], [1.79, 10.74, 12.84], [4.37, 6.38, 9.27], [7.45, 12.24, 11.92], [14.48, 12.47, 0.54], [10.94, 11.5, 6.82], [0.52, 12.62, 6.16], [1.01, 5.29, 7.25], [12.85, 6.55, 5.88], [12.91, 8.27, 0.23], [10.7, 7.67, 9.0], [0.04, 0.11, 13.94], [5.12, 12.53, 9.03], [9.44, 10.15, 8.63], [8.58, 6.37, 10.3], [12.54, 13.0, 8.65], [9.36, 7.34, 5.16]]}}, "density": {"method": "The volume that VASP's r²SCAN+rVV10 gave after the learned potential's quench.", "known_error": "It was about 4% under the measured density in 32 chalcogenide glasses and films.", "g_per_cm3": 4.41}, "thermal_conductivity": {"method": "Calculated by the harmonic theory of Allen and Feldman, in r²SCAN+rVV10 without spin, by our plane-wave PAW DFT code. That relaxed the cell's atoms again at its volume, to 0.003 eV/Å, and found its force constants by perturbation theory, at 300 eV and Γ. They were interpolated to 4×4×4 wavevectors. The long-ranged forces of the Born charges are left out in this cell, where the filled and empty levels at that k-point, which may be a defect's, lie within 0.5 eV, and the levels there are smeared by 0.05 eV. A mode's diffusivity sums its couplings to the others by the heat flux, and we gave that sum's delta function a Gaussian's standard deviation of 0.37 meV, which is four spacings of the lower half of the modes. The modes have Bose–Einstein statistics, and the structure is frozen at every temperature. Anharmonicity, the long free paths of sound waves, any electrons' heat and a film's interfaces are left out.", "known_error": "It usually reads low, and it failed its check on changes. For about 35 chalcogenide glasses and films at room temperature, it gave a median of about 0.75 of the measured value, and 0.6 to 1.15 for eight in ten. Most bulk selenides read about 0.7, as did Ge₂Sb₂Te₅, the best-measured film, while one laboratory's films and two Te-rich glasses mostly read high. It followed the changes among bulk Ge–Ga–Se glasses, but among like tellurides it did worse than assuming none. Other temperatures are unchecked, and many such glasses soften or crystallise below 600 K.", "at_300_k_w_per_m_k": 0.121, "along_x_y_and_z_at_300_k_w_per_m_k": [0.143, 0.106, 0.113], "by_temperature_w_per_m_k": {"100 K": 0.113, "150 K": 0.117, "200 K": 0.119, "250 K": 0.12, "300 K": 0.121, "400 K": 0.121, "500 K": 0.121, "600 K": 0.122}}, "run_times": ["r²SCAN+rVV10 relaxation, perturbation theory and Allen–Feldman sums in our DFT code (100 atoms): 837 s on 16 vCPUs (AMD EPYC)."]}